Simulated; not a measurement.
{"formula": "Lu3Mg2MnS8", "space_group": "R-3m", "property": "band gap", "method": {"name": "HSE06, without phonons or spin–orbit coupling", "program": "The DFT code, with its own PAW data", "known_error": "In our tests on 44 magnetic insulators of 3d metals, HSE06 missed the measured gap, mostly an edge of absorption, by 0.7 eV on average, and was usually too wide."}, "notes": ["HSE06 can hold up moments and open a false gap in a compound that is really a metal, as many with one d electron or a mixed valence are.", "The remaining notes are on the crystal's structure and ground state.", "Without a U, r²SCAN can turn an insulating sulfide or selenide with moments into a metal, as r²SCAN did GaV₄S₈ in our tests, though most such metals had no gap in HSE06 either.", "r²SCAN can give a metal moments that are too large, or that the real one lacks, and can choose the wrong order."], "caution": "The crystal's structure or ground state is in some doubt; see the notes after the results.", "structure": {"cell": {"a": 7.673, "c": 18.514}, "sites": [["Lu", "9d", 0.5, 0, 0.5], ["Mg", "6c", 0, 0, 0.375], ["Mn", "3a", 0, 0, 0], ["S", "6c", 0, 0, 0.2444], ["S", "18h", 0.1546, 0.8454, 0.0804]], "relaxed_in": "r²SCAN", "starting_structure": "a calculated one from the Materials Project"}, "values": {"band_gap_eV": 0.24, "gap_type": null, "least_direct_gap_eV": null}, "ground_state": {"method": "r²SCAN", "program": "dft", "energy_above_hull_meV_per_atom": 50, "band_gap_eV": 0.0, "magnetic_order": "ferromagnetic"}, "notes_on_the_results": {"notes": ["By itself the majority spin has a gap of 0.24 eV, and the minority spin one of 2.93.", "The band edges were sought over the whole zone, but the least direct gap wasn't.", "HSE06's state is the lowest that the DFT code found in a search among other orbitals, spin states and valences, in the ground state's cell and magnetic order.", "It lies 2.6 meV per atom below the state that HSE06 reaches without a search, which has no gap.", "Its orbitals appear to be complex ones, which carry currents even without spin–orbit coupling, since the DFT code gave up the symmetry between k and −k for them.", "Exact exchange can favour those in a structure that is held symmetric, whereas a distortion might favour real orbitals, with another gap.", "The search can miss a lower state, and doesn't try orders of the charges or orbitals that need a larger cell.", "The gap is from a k-mesh of 64 points, and changes by under 1% on one of 216.", "The remaining notes are on the crystal's structure and ground state.", "The Mn ions lie on a symmetry axis and, by a rough count from the net moment, may have their d level partly filled. Uniform strains that split it led to no clearly lower state, but no run started from a Jahn–Teller distortion that alternates from ion to ion. So r²SCAN could have missed a gap that needs such a distortion, or an order of the orbitals or charges."]}, "run_times": {"this_property": ["HSE06 single point (14 atoms, 4×4×4 k-mesh, spin-polarised): 26 s on 16 vCPUs (Intel Xeon).", "HSE06 search for a lower state of the electrons (14 atoms, 4×4×4 k-mesh, spin-polarised): 8.2 min on 16 vCPUs (Intel Xeon).", "HSE06 single point with a search for the band edges (14 atoms, 4×4×4 k-mesh, spin-polarised): 2.5 min on 16 vCPUs (Intel Xeon).", "HSE06 single point with a search for the band edges, on a denser k-mesh (14 atoms, 6×6×6 k-mesh, spin-polarised): 3.8 min on 16 vCPUs (Intel Xeon).", "Together these used 4.0 vCPU-hours."]}}